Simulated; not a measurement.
{"formula": "Tl3AsS4", "space_group": "Pnma", "property": "relaxed structure and formation energy", "method": {"name": "r²SCAN+rVV10", "program": "our DFT code", "known_error": "On compounds with a large volume per atom in our tests, it missed measured formation enthalpies by 0.06 eV per atom and volumes by 1.7% on average. Its competing phases and elements may have used any of our builds. Put on one zero, their energies agreed within 0.13 meV per atom in nine of ten, but about one magnetic run in fifty ended in another state."}, "notes": ["A learned potential took the relaxation's first steps, and DFT finished it. No distortion of lower symmetry was looked for, except any that an order of spins or orbitals brings, so the crystal may be unstable against one.", "The values with spin–orbit coupling rest on a further run, with no atom moved. All the others leave it out. In our tests on six compounds, our DFT code and VASP differed by 0.01 eV per atom on average in the coupling's effect on the formation energy.", "The hull is built from a list of measured and predicted phases of these elements, in the same method. Most of those were relaxed by a learned potential and then loosely by DFT, which in a few left the potential's cell as it was.", "Without spin–orbit coupling, which lowers free atoms of Tl, Pb, Bi and Po, the cohesive energy is too high.", "A label such as Tl1 counts that element's sites, in the structure's order.", "The formation energy is relative to hcp Tl, grey As and orthorhombic S₈.", "The gap in r²SCAN+rVV10 is typically 20 to 30% too narrow, by our tests."], "values": {"formation_energy_eV_per_atom": -0.375, "energy_above_hull_meV_per_atom": 0, "cohesive_energy_eV_per_atom": 3.18, "band_gap_eV": 1.69, "gap_is_direct": false, "least_direct_gap_eV": 1.73, "density_g_per_cm3": 6.23, "volume_Å3_per_atom": 27.2, "magnetic_order": "none", "formation_energy_with_spin_orbit_eV_per_atom": -0.318, "band_gap_with_spin_orbit_eV": 1.6, "least_direct_gap_with_spin_orbit_eV": 1.65, "dimensions_of_bonding": 3, "is_polar": false, "nearest_neighbours_Å": {"As–S": 2.17, "Tl–S": 3.05}, "neighbours": {"Tl1": "5 S at 3.05 to 3.42 Å and 2 Tl at 3.70 Å [2 more S at 3.87 Å]", "Tl2": "7 S at 3.08 to 3.48 Å and 1 Tl at 3.70 Å", "As": "4 S (3 at 2.17 and 1 at 2.19 Å) [AsS₄ tetrahedron]", "S1": "1 As at 2.19 Å and 5 Tl (2 at 3.08, 1 at 3.19 and 2 at 3.22 Å)", "S2": "1 As at 2.17 Å and 6 Tl at 3.11 to 3.48 Å", "S3": "1 As at 2.17 Å and 4 Tl (1 at 3.05, 2 at 3.22 and 1 at 3.44 Å)"}, "shortest_distances_of_other_pairs_Å": {"Tl–As": 3.65}, "lowest_mixture_of_other_formulas": [{"formula": "Tl3AsS3", "space_group": "Pbca", "share_of_atoms": 0.875, "formation_energy_eV_per_atom": -0.395, "structure_is_from": "the Materials Project"}, {"formula": "S", "share_of_atoms": 0.125}], "energy_above_that_mixture_meV_per_atom": -29}, "measured": ["Measured at an unlisted temperature: a = 8.894 Å, b = 10.855 Å and c = 9.079 Å (Wilson et al., American Mineralogist 78, 1096, 1993; COD 9001566). The relaxed volume is 0.7% smaller. In the measured cell, the relaxed fractional coordinates put every atom within 0.04 Å of its measured place.", "Measured: band gap 1.8 eV.", "Measured: density 6.2 g/cm³.", "Measured: volume 27.39 Å³/atom (diffraction)."], "structure": {"cell": {"a": 8.889, "b": 10.781, "c": 9.083}, "sites": [["Tl", "4c", 0.1121, 0.25, 0.1098], ["Tl", "8d", 0.0633, 0.5485, 0.3045], ["As", "4c", 0.2187, 0.25, 0.5271], ["S", "4c", 0.1936, 0.25, 0.7674], ["S", "4c", 0.494, 0.25, 0.0674], ["S", "8d", 0.1565, 0.5854, 0.9644]], "relaxed_in": "r²SCAN+rVV10", "before_relaxation": {"source": "a measured one from the Crystallography Open Database", "space_group": "Pnma", "cell": {"a": 8.894, "b": 10.855, "c": 9.079}, "sites": [["Tl", "4c", 0.1163, 0.25, 0.1094], ["Tl", "8d", 0.0612, 0.5494, 0.3042], ["As", "4c", 0.2193, 0.25, 0.5256], ["S", "4c", 0.194, 0.25, 0.7662], ["S", "4c", 0.496, 0.25, 0.068], ["S", "8d", 0.1557, 0.5869, 0.9646]]}}, "notes_on_the_results": {"notes": ["Through its 5 S, Tl1 shares edges with 6 Tl and 1 As, and corners with 8 Tl (Tl–S–Tl 98 to 140°) and 3 As. Through its 7 S, Tl2 shares a face with 1 Tl, edges with 7 Tl and 3 As, and corners with 10 Tl and 1 As. Through its 4 S, As shares edges with 7 Tl, and corners with 5 Tl.", "Another structure of this formula, one built by analogy with a form of Tl₃SbS₄, in space group P-1, lies 5 meV per atom above the crystal, which counts as a tie, and its volume is about 3% smaller.", "The relaxed crystal is itself among the listed phases, one from the Materials Project, and the Materials Project or the COD lists a sample in its space group.", "No moments survive from a start with parallel spins.", "The band gap is indirect, from the zone-boundary point k = (0, 0, 0.5) to a point near k = (0, 0, 0.17). At their nearest, the two edges' k-points lie 0.23 Å⁻¹ apart. The least direct gap lies at a point near k = (0, 0, 0.22). Here k is in the reciprocal axes of the conventional cell."]}, "run_times": {"relaxation_and_ground_state": ["The learned potential PET-MAD, first guess at the structure, which DFT may not use (32 atoms): 12 s on 4 vCPUs (Intel Xeon).", "Our DFT code, r²SCAN+rVV10 single point (32 atoms, 18 k-points, spin-polarised): 13 s on 16 vCPUs (AMD EPYC).", "Our DFT code, r²SCAN+rVV10 single point (32 atoms, 8 k-points): 11 s on 4 vCPUs (AMD EPYC).", "Our DFT code, r²SCAN+rVV10 relaxation, 2 runs (32 atoms): 16 s (54 k-points, 2 steps) and 24 s (18 k-points, 9 steps) on 16 vCPUs (AMD EPYC).", "Our DFT code, r²SCAN+rVV10 single point with band energies, 3 runs (32 atoms, 3×3×3 k-mesh): from 8 s (bands at 7 k-points) to 21 s (bands at 49 k-points) on 16 vCPUs (AMD EPYC), summing to 42 s.", "Our DFT code, r²SCAN+rVV10+SOC single point with band energies (32 atoms, 8 k-points, bands at 15 k-points): 95 s on 16 vCPUs (Intel Xeon).", "Together these used 52 vCPU-minutes."]}}